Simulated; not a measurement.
{"formula": "Fe4RuAl5", "space_group": "P4/mmm", "property": "altermagnetism and spin splitting", "method": {"name": "r²SCAN", "program": "dft", "known_error": "Its classing of a given order agreed with a second analysis for all 137 antiferromagnets in our tests, so it is as sure as the calculated order and structure."}, "notes": ["These values belong to the calculated collinear order, which may well not be the real one, and another order would have others.", "The remaining notes are on the crystal's structure and ground state.", "r²SCAN puts the magnetic metals Cr, Fe and Co too low in energy beside many of their compounds, so one that has been made can seem unstable, most of all where that element is among its competing phases.", "r²SCAN can give a metal moments that are too large, or that the real one lacks, and can choose the wrong order."], "caution": "The crystal's structure or ground state is in some doubt; see the notes after the results.", "structure": {"cell": {"a": 3.053, "c": 13.634}, "sites": [["Fe", "2g", 0, 0, 0.2114], ["Fe", "2g", 0, 0, 0.3956], ["Ru", "1a", 0, 0, 0], ["Al", "1d", 0.5, 0.5, 0.5], ["Al", "2h", 0.5, 0.5, 0.1016], ["Al", "2h", 0.5, 0.5, 0.3023]], "relaxed_in": "r²SCAN", "starting_structure": "a calculated one from the Alexandria database"}, "values": {"is_altermagnet": false, "largest_spin_moment_within_a_sphere_μB": 2.24}, "ground_state": {"method": "r²SCAN", "program": "dft", "energy_above_hull_meV_per_atom": 80, "magnetic_order": "antiferromagnetic"}, "notes_on_the_results": {"notes": ["In the calculated order, spins are parallel out to 2.51 Å, and opposed in all of the Fe2–Fe2 pairs at 2.85 Å and in half of the Fe1–Fe1 pairs at 3.05 Å. An element's sites are numbered as they come in the structure. The real crystal's pattern can be another.", "It isn't an altermagnet, since a translation takes one spin's atoms to the other's, which makes the two spins' bands the same at every k-point. None of the orders that were searched is one.", "The remaining notes are on the crystal's structure and ground state.", "The pattern of the opposed spins is in doubt, since the order that was lowest in rougher runs seems to lack a change of structure by which the ground state gained.", "In its magnetic order, a distortion strains the crystal by up to 2.7%, which is averaged out in the structure that is given."]}}